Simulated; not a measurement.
{"formula": "Mn3Rh12Ir", "space_group": "P4/mmm", "property": "Mössbauer parameters", "of": {"nucleus": "193Ir"}, "method": {"name": "r²SCAN", "program": "dft", "known_error": "These runs use the DFT code's usual PAW data, as the ground state did."}, "notes": ["The hyperfine field rests on the calculated magnetic order, leaves out its orbital and dipolar parts, which can be as large, and isn't given as a value. It has hardly been tested at this nucleus, and may be several times off.", "Spin–orbit coupling is left out, which can move the gradients at and beside Ir. In our tests it moved some heavy elements' by next to nothing, and Bi's in Bi₂Se₃ by over half.", "The gradients are those of the magnetic state, whose order, uneven filling of the orbitals or slight distortion can give a site a gradient or an asymmetry that the structure's symmetry forbids.", "The remaining notes are on the crystal's structure and ground state.", "r²SCAN can give a metal moments that are too large, or that the real one lacks, and can choose the wrong order."], "caution": "Some of these results are doubtful; see the notes after them.", "values": {"sites": {"Ir": {"isomer_shift_mm_per_s": 0.76, "quadrupole_splitting_mm_per_s": -0.09, "contact_hyperfine_field_T": null}}}, "structure": {"cell": {"a": 3.796, "c": 15.269}, "sites": [["Mn", "1a", 0, 0, 0], ["Mn", "2g", 0, 0, 0.249], ["Rh", "1c", 0.5, 0.5, 0], ["Rh", "1d", 0.5, 0.5, 0.5], ["Rh", "2h", 0.5, 0.5, 0.2496], ["Rh", "4i", 0, 0.5, 0.1247], ["Rh", "4i", 0, 0.5, 0.3762], ["Ir", "1b", 0, 0, 0.5]], "relaxed_in": "r²SCAN", "starting_structure": "a calculated one from the Alexandria database"}, "ground_state": {"method": "r²SCAN", "program": "dft", "energy_above_hull_meV_per_atom": 14, "magnetic_order": "antiferromagnetic"}, "notes_on_the_results": {"notes": ["The parameters are for atoms at rest. Velocities are for the γ ray of 73 keV. The splitting has the sign of eQVzz, for the ground level's tabulated quadrupole moment Q of +751 mb (Stone, IAEA, INDC(NDS)-0833, 2021).", "At Ir, a coarser mesh of k-points changes the quadrupole splitting by 0.03 mm/s.", "So its gradient, in 10²¹ V/m², isn't given as a value: Vzz = −0.59 along c and η = 0.", "At Ir the calculation gives a contact hyperfine field of zero.", "By Löwdin's projections in the DFT code, Ir's d orbitals hold 7.81 electrons, and dxy + dx²−y² − (dxz + dyz)/2 − dz² is +0.01, with z along the axis of Vzz. These counts move charge from anions to cations, so they compare only between sites with like neighbours, and to about 0.03 electron. A positive imbalance makes Vzz more positive, but uneven p orbitals, which aren't counted, often outweigh it.", "The isomer shift is against Ir metal, from the density at the nucleus by a straight line that is fitted to the measured shifts of 7 sites. So few sites make the known error itself unsure, and five of them are complex ions, which we calculated in salts of our own choice."]}, "run_times": {"this_property": ["r²SCAN single point with electric field gradients (32 atoms, 242 k-points, spin-polarised): 2.5 min on 16 vCPUs (Intel Xeon).", "r²SCAN single point with electric field gradients on a coarser k-mesh as a check (32 atoms, 128 k-points, spin-polarised): 78 s on 16 vCPUs (Intel Xeon).", "r²SCAN single point (32 atoms, 484 k-points, spin-polarised): 7.7 min on 16 vCPUs (Intel Xeon).", "Together these used 3.1 vCPU-hours."]}}